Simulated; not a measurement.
{"formula": "PbFeO3", "space_group": "R-3", "property": "relaxed structure and formation energy", "method": {"name": "r²SCAN+U (U = 2.5 eV on Fe)", "program": "dft", "known_error": "On oxides and halides with a U in our tests, it missed measured formation enthalpies by 0.03 eV per atom and volumes by 1% on average. Its competing phases and elements may have used any of our builds. Put on one zero, their energies agreed within 0.13 meV per atom in nine of ten, but about one magnetic run in fifty ended in another state."}, "notes": ["A learned potential took the relaxation's first steps, and DFT finished it. No distortion of lower symmetry was looked for, except any that an order of spins or orbitals brings, so the crystal may be unstable against one.", "The values with spin–orbit coupling rest on a further run, with no atom moved and the spins started along c. All the others leave it out. In our tests on four compounds of Pb, formation energies lay 0.12 eV per atom below measured enthalpies on average without the coupling, and 0.03 below with it.", "The hull is built from a list of measured and predicted phases of these elements, in the same method. Most of those were relaxed by a learned potential and then loosely by DFT, which in a few left the potential's cell as it was.", "The energies of the metals with a U, and of O₂, F₂ and Cl₂, each have a shift that is fitted to measured formation enthalpies.", "The states at the Fermi level are averaged over about 0.1 eV.", "The formation energy is relative to fcc Pb, Fe's fitted energy and O₂'s fitted energy.", "r²SCAN+U can choose the wrong magnetic order, or give one to a crystal that really has none."], "caution": "Some of these results are doubtful; see the notes after them.", "structure": {"cell": {"a": 5.416, "c": 15.283}, "sites": [["Pb", "6c", 0, 0, 0.1314], ["Fe", "6c", 0, 0, 0.3445], ["O", "18f", 0.0151, 0.3886, 0.9263]], "relaxed_in": "r²SCAN+U (U = 2.5 eV on Fe)", "before_relaxation": {"source": "a calculated one from the Alexandria database", "space_group": "R-3", "cell": {"a": 5.479, "c": 15.476}, "sites": [["Pb", "6c", 0, 0, 0.1319], ["Fe", "6c", 0, 0, 0.3436], ["O", "18f", 0.0155, 0.3887, 0.9266]]}}, "values": {"formation_energy_eV_per_atom": -1.304, "energy_above_hull_meV_per_atom": 144, "band_gap_eV": 0.0, "states_at_fermi_level_per_eV_per_atom": 0.17, "unenhanced_sommerfeld_coefficient_mJ_per_K2_per_mol_of_atoms": 0.41, "density_g_per_cm3": 7.98, "volume_Å3_per_atom": 12.94, "magnetic_order": "ferromagnetic", "kind_of_order_is_decided_in_this_method": true, "net_moment_μB_per_formula_unit": 4.11, "formation_energy_with_spin_orbit_eV_per_atom": -1.249, "band_gap_with_spin_orbit_eV": 0.0, "states_at_fermi_level_with_spin_orbit_per_eV_per_atom": 0.15, "dimensions_of_bonding": 3, "is_polar": false, "nearest_neighbours_Å": {"Fe–O": 2.0, "Pb–O": 2.25}, "neighbours": {"Pb": "6 O (3 at 2.25 and 3 at 2.55 Å)", "Fe": "6 O (3 at 2.00 and 3 at 2.08 Å) [FeO₆ octahedron, angles 79 to 99°]", "O": "2 Fe at 2.00 and 2.08 Å and 2 Pb at 2.25 and 2.55 Å"}, "shortest_distances_of_other_pairs_Å": {"Fe–Fe": 3.15, "Pb–Fe": 3.26, "Pb–Pb": 3.31}, "lowest_mixture_of_other_formulas": [{"formula": "Fe2O3", "space_group": "R-3c", "share_of_atoms": 0.5, "formation_energy_eV_per_atom": -1.703, "structure_is_from": "the Materials Project"}, {"formula": "Pb3O4", "space_group": "P4_2/mbc", "share_of_atoms": 0.35, "formation_energy_eV_per_atom": -1.251, "structure_is_from": "the Materials Project"}, {"formula": "PbO2", "space_group": "P4_2/mnm", "share_of_atoms": 0.15, "formation_energy_eV_per_atom": -1.063, "structure_is_from": "the Materials Project"}], "energy_above_that_mixture_meV_per_atom": 144}, "notes_on_the_results": {"notes": ["Through its 6 O, Pb shares a face with 1 Fe, edges with 3 Pb, and corners with 9 Fe. Through its 6 O, Fe shares a face with 1 Pb, edges with 3 Fe, and corners with 9 Pb.", "Another structure of this formula, one built by analogy with a form of PbNiO₃, in space group R3c, lies 13 meV per atom above the crystal.", "Occupations of the d shells' natural orbitals, out of 1 for each spin, with U = 2.5 eV on Fe: Fe, majority 1.00, 0.99 × 2, 0.98 × 2 and minority 0.26 × 2, 0.10 × 2, 0.09.", "The electrons with a U may settle in several states, and this is the lowest that a search found in this cell.", "Its electrons could fill whole bands, but these overlap the next by at least 0.88 eV.", "The crystal comes out as a metal with its U, which suits insulators: a U favours moments, and an order of charges or orbitals that would open a gap can be missed."]}, "run_times": {"relaxation_and_ground_state": ["The learned potential PET-OMat, first guess at the structure, which DFT may not use (10 atoms): 10 s on 4 vCPUs (AMD EPYC).", "r²SCAN+U single point, 10 runs (10 atoms): from 7 s (50 k-points, spin-polarised, light settings) to 31 s (162 k-points, spin-polarised, light settings) on 4 vCPUs (Intel Xeon), summing to 2.8 min.", "r²SCAN+U single point, 11 runs (spin-polarised): from 7 s (20 atoms, 81 k-points, light settings) to 27 s (20 atoms, 100 k-points, light settings) on 16 vCPUs, summing to 3.0 min.", "r²SCAN+U search for the lowest filling of the orbitals, 2 runs (10 atoms, 25 k-points, spin-polarised, light settings): 6 to 12 s each on 4 vCPUs (Intel Xeon).", "r²SCAN+U relaxation, 3 runs (spin-polarised): from 24 s (10 atoms, 7×7×7 k-mesh, 6 steps) to 46 s (40 atoms, 98 k-points, 6 steps) on 16 vCPUs (Intel Xeon), summing to 94 s.", "r²SCAN+U single point with band energies, 2 runs (10 atoms, 784 k-points, spin-polarised): 22 s (bands at 40 k-points) and 26 s (bands at 294 k-points) on 16 vCPUs (Intel Xeon).", "r²SCAN+U single point with density of states (10 atoms, 196 k-points, 1,568-point k-mesh for the density of states, spin-polarised): 25 s on 16 vCPUs (Intel Xeon).", "r²SCAN+U+SOC single point with density of states (10 atoms, 196 k-points, 1,568-point k-mesh for the density of states): 47 s on 16 vCPUs (Intel Xeon).", "Together these used 2.0 vCPU-hours."]}}